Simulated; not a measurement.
{"formula": "NiGa3", "space_group": "Pnma", "property": "relaxed structure and formation energy", "method": {"name": "r²SCAN", "program": "dft", "known_error": "On alloys and other crystals with few anions or none in our tests, it missed measured formation enthalpies by 0.05 eV per atom and volumes by 1.5% on average. Its competing phases and elements may have used any of our builds. Put on one zero, their energies agreed within 0.13 meV per atom in nine of ten, but about one magnetic run in fifty ended in another state."}, "notes": ["A learned potential took the relaxation's first steps, and DFT finished it. No distortion of lower symmetry was looked for, except any that an order of spins or orbitals brings, so the crystal may be unstable against one.", "The hull is built from a list of measured and predicted phases of these elements, in the same method. Most of those were relaxed by a learned potential and then loosely by DFT, which in a few left the potential's cell as it was.", "In our tests the cohesive energies of 22 transition metals missed by 0.4 eV per atom on average, and a compound carries its elements' errors in proportion.", "The states at the Fermi level are averaged over about 0.1 eV.", "A label such as Ga1 counts that element's sites, in the structure's order.", "The formation energy is relative to ferromagnetic fcc Ni and α-Ga."], "values": {"formation_energy_eV_per_atom": -0.211, "energy_above_hull_meV_per_atom": 70, "cohesive_energy_eV_per_atom": 3.5, "band_gap_eV": 0.0, "states_at_fermi_level_per_eV_per_atom": 0.28, "unenhanced_sommerfeld_coefficient_mJ_per_K2_per_mol_of_atoms": 0.66, "density_g_per_cm3": 7.59, "volume_Å3_per_atom": 14.66, "magnetic_order": "none", "dimensions_of_bonding": 3, "is_polar": false, "nearest_neighbours_Å": {"Ni–Ga": 2.43}, "neighbours": {"Ni": "9 Ga at 2.43 to 2.58 Å", "Ga1": "3 Ni (1 at 2.49, 1 at 2.55 and 1 at 2.58 Å) and 8 Ga (6 at 2.74 to 2.83 and 2 at 3.21 Å)", "Ga2": "3 Ni (1 at 2.43, 1 at 2.44 and 1 at 2.56 Å) and 8 Ga at 2.69 to 3.21 Å"}, "shortest_distances_of_other_pairs_Å": {"Ni–Ni": 3.71}, "lowest_mixture_of_other_formulas": [{"formula": "Ni3Ga7", "space_group": "R-3m", "share_of_atoms": 0.833, "formation_energy_eV_per_atom": -0.337, "structure_is_from": "our own calculations"}, {"formula": "Ga", "share_of_atoms": 0.167}], "energy_above_that_mixture_meV_per_atom": 70}, "structure": {"cell": {"a": 6.441, "b": 7.526, "c": 4.837}, "sites": [["Ni", "4c", 0.1402, 0.25, 0.0604], ["Ga", "4c", 0.023, 0.25, 0.5705], ["Ga", "8d", 0.1663, 0.5428, 0.8463]], "relaxed_in": "r²SCAN", "before_relaxation": {"source": "a guess, made by putting other elements into another crystal's structure, and relaxing or resizing it with learned potentials", "space_group": "Pnma", "cell": {"a": 6.547, "b": 7.479, "c": 4.81}, "sites": [["Ni", "4c", 0.1393, 0.25, 0.0544], ["Ga", "4c", 0.0239, 0.25, 0.5661], ["Ga", "8d", 0.163, 0.5451, 0.8412]]}}, "notes_on_the_results": {"notes": ["Another structure of this formula, one built by analogy with a form of FeGa₃, in space group P4_2/mnm, lies 46 meV per atom above the crystal.", "The relaxed crystal is itself among the listed phases, one built by analogy with a form of NiAl₃.", "No lower state came from starting with parallel spins.", "Its electrons could fill whole bands, but these overlap the next by at least 1.88 eV."]}, "run_times": {"relaxation_and_ground_state": ["The learned potential PET-OMat, first guess at the structure, which DFT may not use (16 atoms): 12 s on 4 vCPUs (AMD EPYC).", "r²SCAN single point, 2 runs (16 atoms): 27 s (144 k-points, light settings) and 30 s (54 k-points, spin-polarised) on 4 vCPUs (Intel Xeon).", "r²SCAN single point, 3 runs (16 atoms): from 11 s to 24 s (both of those: 144 k-points, spin-polarised, light settings) on 16 vCPUs (Intel Xeon), summing to 53 s.", "r²SCAN relaxation, 2 runs (16 atoms, 6 steps): 18 s (160 k-points) and 18 s (400 k-points) on 16 vCPUs.", "r²SCAN single point with band energies (16 atoms, 200 k-points, bands at 184 k-points): 30 s on 16 vCPUs (Intel Xeon).", "Together these used 36 vCPU-minutes."]}}